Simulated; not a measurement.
{"formula": "NiRh4Al3", "space_group": "P4/mmm", "property": "surface energy and work function", "of": {"face": "(1 0 1)", "termination": "half a plane of Al, with 2 Rh at 0.85 Å beneath it as cut"}, "method": {"name": "r²SCAN on a slab", "program": "dft", "known_error": "In our r²SCAN tests on four faces of Fe and Ni, work functions were 0.25 to 1.0 eV too low, and Fe's mean surface energy matched measurement; other magnets' are untested."}, "notes": ["The slab was started in the crystal's magnetic order, and no other was tried at the face.", "The surface stress is rough: in our test on one face of a metal, it went from 0.8 to 1.9 N/m with the mesh and the thickness.", "The moments are sizes, for each element's outermost atoms, however deep those lie. Each is within a sphere whose radius is about 0.4 of its atom's shortest bond, so a change in that bond at the face changes the value by that alone.", "The cut leaves half of one plane on each side, and a face that ends in a whole plane can have very different values.", "The slab is bare and stoichiometric. A learned potential (PET-OMat) chose its cut and starting positions, from which r²SCAN relaxed it. A reconstruction may have been missed, and no other thickness was tried.", "The remaining notes are on the crystal's structure and ground state.", "r²SCAN can give a metal moments that are too large, or that the real one lacks, and can choose the wrong order."], "caution": "The crystal's structure or ground state is in some doubt; see the notes after the results.", "values": {"surface_energy_J_per_m2": 2.64, "work_function_eV": 4.43, "tensile_surface_stress_averaged_over_directions_N_per_m": 1.5, "outer_atoms_move_out_from_slab_middle_A": {"Al": -0.26}, "moment_within_spheres_of_topmost_atoms_μB": {"Ni": 0.92}, "their_moment_within_spheres_in_the_crystal_μB": {"Ni": 1.13}}, "structure": {"cell": {"a": 4.194, "c": 5.929}, "sites": [["Ni", "1a", 0, 0, 0], ["Rh", "4i", 0, 0.5, 0.2517], ["Al", "1b", 0, 0, 0.5], ["Al", "1c", 0.5, 0.5, 0], ["Al", "1d", 0.5, 0.5, 0.5]], "relaxed_in": "r²SCAN", "starting_structure": "a calculated one from the Alexandria database", "slab": {"atoms": 48, "thickness_A": 10.3, "surface_cell": {"a": 7.27, "b": 8.37, "gamma": 90.0}}}, "ground_state": {"method": "r²SCAN", "program": "dft", "energy_above_hull_meV_per_atom": 5, "magnetic_order": "ferromagnetic", "kind_of_order_is_decided_in_this_method": false}, "notes_on_the_results": {"notes": ["The cut breaks 32.9 Rh–Al (2.56 to 2.58 Å), 19.7 Rh–Rh (2.93 to 2.97 Å), 9.9 Al–Al (2.96 to 2.97 Å), 9.9 Ni–Al (2.96 to 2.97 Å) and 6.6 Ni–Rh (2.57 Å) bonds per nm², for the two new faces together.", "Another cut of this face gives 2.65 J/m², as the mean of its two sides.", "The remaining notes are on the crystal's structure and ground state.", "The magnetic order is undecided, since an order that lay near or below parallel spins in rougher runs has no final run on this structure."]}, "run_times": {"this_property": ["The learned potential PET-OMat, first guess at the structure, which DFT may not use (16 atoms): 10 s on 4 vCPUs (AMD EPYC).", "The learned potential PET-OMat, screening and relaxations of candidate slabs, 5 runs: from 21 s (at most 96 atoms, 1 face) to 75 s (at most 96 atoms, 11 faces) on 16 vCPUs, summing to 3.4 min.", "r²SCAN relaxation in a fixed cell, 5 runs (spin-polarised, cell with vacuum): from 52 s (32 atoms, 45 k-points, 4 steps) to 4.6 min (48 atoms, 25 k-points, 5 steps) on 16 vCPUs, summing to 12 min.", "r²SCAN single point, 8 runs (spin-polarised): from 27 s (16 atoms, 1,040 k-points) to 3.6 min (32 atoms, 130 k-points, cell with vacuum) on 16 vCPUs, summing to 16 min.", "Together these used 8.5 vCPU-hours.", "These runs were for 5 cuts of its faces together."]}}